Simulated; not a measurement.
{"formula": "Fe8Cu", "space_group": "I4/mmm", "property": "magnetic moments under pressure", "method": {"name": "r²SCAN, from cells of slightly less and more volume with the shape and atoms relaxed, at 0 K", "program": "dft", "known_error": "In our tests of r²SCAN on three strongly magnetic metals, the net moment's fall with pressure was within 12% of the measured one in two of them, but three times too small in YFe₂, and in 29 crystals whose d ln m/d ln V was 1 or more, another meta-GGA found no magnetic order in half, and typically differed by a factor of two in the rest."}, "notes": ["The remaining notes are on the crystal's structure and ground state.", "r²SCAN puts the magnetic metals Cr, Fe and Co too low in energy beside many of their compounds, so one that has been made can seem unstable, most of all where that element is among its competing phases.", "r²SCAN can give a metal moments that are too large, or that the real one lacks, and can choose the wrong order."], "values": {"log_moment_slope_with_log_volume": 0.49, "hydrostatic_bulk_modulus_GPa": 176}, "structure": {"cell": {"a": 8.473, "c": 2.952}, "sites": [["Fe", "8h", 0.3321, 0.3321, 0], ["Fe", "8i", 0.3332, 0, 0], ["Cu", "2a", 0, 0, 0]], "relaxed_in": "r²SCAN", "starting_structure": "a calculated one from the Alexandria database"}, "ground_state": {"method": "r²SCAN", "program": "dft", "energy_above_hull_meV_per_atom": 40, "magnetic_order": "ferromagnetic"}, "notes_on_the_results": {"notes": ["With 2% less and more volume (steps of 0.02 in ln V), and the shape and atoms relaxed, in the same magnetic order, the pressure changes by +3.65 and −3.39 GPa, which is a bulk modulus of 176 GPa. Each 1% of volume changes a by 0.30% and c by 0.41%.", "The integral of the spin density's size, which is 2.71 μB per atom, changes by −1.03% when squeezed and by +0.94% when stretched, so d ln m/d ln V is 0.49. The net moment changes by −0.185 and +0.161 μB per formula unit."]}, "run_times": {"this_property": ["r²SCAN relaxation in a fixed cell, 7 runs (9 atoms, 1,029 k-points, spin-polarised): from 7 s (1 step) to 42 s (3 steps) on 16 vCPUs, summing to 2.7 min."]}}